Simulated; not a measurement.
{"formula": "W5Si3", "space_group": "I4/mcm", "property": "dilute substitutional solute", "of": {"solute": "Co"}, "method": {"name": "r²SCAN supercell, relaxed in a fixed cell and corrected for its strain", "program": "dft", "known_error": "In pure non-magnetic metals, plain r²SCAN missed 22 measured heats of solution by 0.13 eV on average and up to 0.5, 32 changes of volume by 0.6 Å³ and up to 3.8, with transition metals' the worst, and 18 bindings with a vacancy by 0.07 eV and up to 0.2, and all three heats at saturation were 0.3 to 0.7 eV too high; no compound was checked."}, "notes": ["One atom of Co took the place of one of Si or W in a supercell of 48 atoms that repeats every 9.6 Å, and the atoms were relaxed in the fixed cell. Each of four unlike sites was calculated.", "No site between the atoms was calculated. Each relaxation kept its starting symmetry, so a lower form with less would have been missed. Zero-point motion and the entropy of vibrations are left out.", "An element's sites are numbered in the order in which the structure lists them.", "The values leave out spin–orbit coupling."], "values": {"replaces": "Si", "site": ["Si", "4a", 0, 0, 0.25], "heat_of_solution_from_its_element_eV": -0.55, "chemical_potential_of_the_replaced_atom_for_that_heat_from_its_element_eV": -0.47, "heat_of_solution_at_saturation_eV": 0.14, "change_of_volume_Å3_per_solute_atom": -0.9}, "structure": {"cell": {"a": 9.618, "c": 4.941}, "sites": [["W", "4b", 0, 0.5, 0.25], ["W", "16k", 0.0755, 0.2236, 0], ["Si", "4a", 0, 0, 0.25], ["Si", "8h", 0.1678, 0.6678, 0]], "relaxed_in": "r²SCAN", "starting_structure": "a calculated one from the Materials Project"}, "ground_state": {"method": "r²SCAN", "program": "dft", "energy_above_hull_meV_per_atom": 20, "magnetic_order": "none"}, "notes_on_the_results": {"notes": ["Its heat of solution on Si1 is −0.55 eV, counted from ferromagnetic fcc Co (space group Fm-3m, lower in r²SCAN than its usual form), so dissolving it gives off heat. That is for the growth of the host that favours the solute most, with a chemical potential, counted from the element at 0 K, of −0.47 eV for Si, in equilibrium with solid W₂Si from OQMD. It would be −0.10 eV on Si2, 0.12 eV on W1 and 0.53 eV on W2, in the growth that favours each. At saturation the heat on Si1 is 0.14 eV, with chemical potentials, counted from the elements at 0 K, of −0.69 eV for Co and −0.47 eV for Si, in equilibrium with solid W₂Si from OQMD and solid WCoSi from our own calculations. That heat depends on how stable solid W₂Si and solid WCoSi really are, for which only a predicted structure was used. The higher that is, the less dissolves. The host lies 20 meV per atom above its competing phases, which set the chemical potentials. Its own atoms' are on average that much higher, and one element's may be several times that, which would shift the heats. r²SCAN puts the magnetic metal Co too low in energy beside many of its compounds, so a heat that is counted from it may be some tenths of an eV too high, above all where the solute loses its moment.", "Relaxing moves the nearest atoms: 2 Si by 0.11 Å inwards on average; 8 W by under 0.01 Å on average. By the cell's stress and the host's bulk modulus, each atom of Co would shrink the crystal by 0.9 Å³, or 6% of a mean atom's volume. The Co has next to no moment."]}, "run_times": {"this_property": ["Choice of a supercell: 3 s on 16 vCPUs (AMD EPYC).", "r²SCAN single point, 11 runs: from 45 s (48 atoms, 3×3×3 k-mesh, spin-polarised) to 4.5 min (48 atoms, 200 k-points, spin-polarised) on 16 vCPUs (AMD EPYC), summing to 16 min.", "r²SCAN relaxation in a fixed cell, 14 runs (48 atoms, 3×3×3 k-mesh): from 20 s (4 steps) to 2.3 min (spin-polarised, 8 steps) on 16 vCPUs (AMD EPYC), summing to 15 min.", "Together these used 8.3 vCPU-hours.", "Its runs, timed or not, include those on the perfect crystal, but not any shared ones behind its elements' energies and its competing phases."]}}